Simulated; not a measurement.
{"formula": "FeSi2", "space_group": "Cmce", "property": "band gap under pressure", "method": {"name": "r²SCAN, from cells of slightly less and more volume with the shape and atoms relaxed, at 0 K", "program": "dft", "known_error": "In our tests of r²SCAN on nine mostly stiff crystals without moments, the gap's dE/d ln V was on average 1.0 eV from the measured one and its dE/dP 7 meV per GPa, though a soft crystal's error per GPa can be many times that."}, "notes": ["The remaining notes are on the crystal's structure and ground state.", "In an intermetallic compound, boride, carbide or silicide of a transition metal, the gap in r²SCAN can be too wide as well as too narrow."], "values": {"gap_slope_with_pressure_meV_per_GPa": 15.2, "gap_slope_with_log_volume_eV": -2.99, "least_direct_gap_slope_with_log_volume_eV": -3.43, "hydrostatic_bulk_modulus_GPa": 197}, "measured": ["Measured: bulk modulus 243.5 GPa."], "structure": {"cell": {"a": 9.814, "b": 7.704, "c": 7.755}, "sites": [["Fe", "8d", 0.2168, 0, 0], ["Fe", "8f", 0, 0.1932, 0.1878], ["Si", "16g", 0.1267, 0.0444, 0.727], ["Si", "16g", 0.1282, 0.2265, 0.4506]], "relaxed_in": "r²SCAN", "starting_structure": "a measured one from the Crystallography Open Database"}, "ground_state": {"method": "r²SCAN", "program": "dft", "energy_above_hull_meV_per_atom": 0, "band_gap_eV": 0.95, "magnetic_order": "none"}, "notes_on_the_results": {"notes": ["With 2% less and more volume (steps of 0.02 in ln V), and the shape and atoms relaxed, the pressure changes by +4.10 and −3.76 GPa, which is a bulk modulus of 197 GPa. Each 1% of volume changes a by 0.39%, b by 0.29% and c by 0.32%.", "The r²SCAN gap changes by +60 meV when squeezed and by −59 meV when stretched, so dE/d ln V is −2.99 eV and dE/dP is 15.2 meV per GPa.", "The least direct gap changes by +70 meV when squeezed and by −67 meV when stretched, so its dE/d ln V is −3.43 eV and its dE/dP is 17.5 meV per GPa."]}, "run_times": {"this_property": ["r²SCAN relaxation in a fixed cell, 6 runs (24 atoms, 128 k-points): from 17 s (3 steps) to 77 s (5 steps) on 16 vCPUs, summing to 4.3 min.", "r²SCAN single point with band energies, 3 runs (24 atoms, bands at 38 k-points): from 5 s (36 k-points) to 10 s (72 k-points) on 16 vCPUs (AMD EPYC), summing to 22 s.", "Together these used 75 vCPU-minutes."]}}